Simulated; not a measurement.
{"step": "TiCpCl2* → TiCpCl* + Cl*", "abbreviations": {"Cp": "cyclopentadienyl, C5H5"}, "face": "Al₃Ti(110)", "about": "Part of a network of reactions for the thermal atomic layer deposition of Al3Ti on itself. The slab was cut from the crystal at rev-vdW-DF2's lattice (a = 3.833, c = 8.610 Å), and is 8.1 Å thick, with its lowest 57% of atoms held and Al outermost. In rev-vdW-DF2 it had the lowest surface energy of 23 endings of 9 low-index faces that aren't polar, each in its smallest cell, at chemical potentials midway between those of the film's equilibria with its two neighbouring solids. In rev-vdW-DF2's tests of this slab with Cl, CO and an adatom, a finer k-mesh than the energies' moved an energy of adsorption by up to 0.03 eV (1.9%), a wider cell (where the site was the same) by 0.007 eV (0.5%), and more held layers by 0.07 eV (4.5%), where the percentages are of those energies' mean size.", "method": "Plane-wave PAW DFT in our DFT code. rev-vdW-DF2 made the structures and vibrations, from starts that learned potentials proposed, and r²SCAN+rVV10, optB88-vdW and RPBE are single points on those structures. optB88-vdW is close kin to rev-vdW-DF2, so their agreement shows little, and RPBE has no dispersion, so it binds large fragments too weakly. A star marks what is adsorbed. Each fragment is alone in its cell on a clean face, where a film that grows is crowded and rough. Energies are electronic, with no zero-point energy unless they say so. The slab is Al66Ti18, with its lowest 48 atoms held, in a cell of 1.40 nm² by 25 Å, with a dipole correction. Its k-mesh is 2×2 shifted for structures and 3×3 shifted for energies, which are extrapolated from a Gaussian smearing of 0.2 eV. Each energy had a search for lower electronic states. rev-vdW-DF2's also tested for a magnet, and the other methods have spin only where it found one. Wavenumbers are with the slab held still, so by the reduced mass the stretch of a bond to one of its atoms is too low, by up to about half where that atom is much the lighter. Reactants and products are each at their lowest found, and apart, from runs that aren't among those timed here. Atoms count as bonded within 1.22 times the sum of their covalent radii plus 0.1 Å, and hollows of different stacking aren't told apart.", "search": "The learned potential PET-MAD began 18 scans and 40 guesses with the bonds half made, and refined the lowest, which it also tried at 24 other places. Another learned potential climbed from 32 copies of the lowest tops. DFT tried 2 of the lowest paths, and a lower one may exist. Moves between sites and conformers are taken to be faster than the step. One calculator jumped between all these structures, which is the likely cause of any warning on its trajectory's energy.", "known_errors": ["Against 15 barriers of small molecules on Ru, Rh, Ir and NiAl, derived from measurements (three are those of functionals that match molecular beams, one of them RPBE), the mean absolute error was 0.41 eV (46% of the mean size) in rev-vdW-DF2, 0.50 (55%) in r²SCAN+rVV10, 0.35 (39%) in optB88-vdW and 0.16 (18%) in RPBE. On average rev-vdW-DF2 put the 7 from the gas 0.56 eV (77%) too low, the 5 splittings on the surface 0.29 eV (31%) too low and the 3 recombinations 0.28 eV (22%) too high. In rev-vdW-DF2, 29 differences between them of over 0.2 eV (0.87 on average) were 58% off, and 86% had the right sign. So rev-vdW-DF2 missed our pass mark (0.2 eV and 25%, with differences under 50% off and 85% right in sign). RPBE met it. Trends between faces are barely tested. No measured case had a halogen, a precursor or a large ligand, or was on Mo or a silicide.", "In all 26 whole reactions that were checked against tabulated enthalpies (of metal halides, carbonyls and RuO₄), all four methods put the way from the gaseous precursor to the film too far uphill, by a mean 1.6 to 1.9 eV a molecule (47% to 57% of the mean size). Their spread doesn't show this error, and how it's shared among the steps is unknown.", "A random 162 steps were searched again on PET-MAD alone, about three times as hard and from another seed. In rev-vdW-DF2 its top was over 0.1 eV lower (about 14% of a typical barrier) in 24, and that much higher in 11. Only 10 of the lower ones were converged saddles that lead to the products, and those were at most 0.5 eV lower.", "As a test of the program alone, VASP made r²SCAN+rVV10 single points on the same structures for 1099 steps of smaller fragments without spin. Its barriers differed from our DFT code's by a mean 0.004 eV (0.6% of their mean size), and by at most 0.03."], "outcome": "The top is a saddle that was converged on DFT's forces, with a negative curvature along its mode. DFT relaxations from its two sides gave the structures before and after it. Those could stop at 0.05 eV/Å, so either may be a shelf and no true minimum.", "top_above_the_reactants_eV": {"rev-vdW-DF2": 0.3, "r²SCAN+rVV10": 0.32, "optB88-vdW": 0.31, "RPBE": 0.25, "range": "0.07 eV, 24% of their mean size (0.02 eV without RPBE)"}, "reaction_energy_eV": {"rev-vdW-DF2": 0.21, "r²SCAN+rVV10": 0.38, "optB88-vdW": 0.24, "RPBE": 0.15, "range": "0.23 eV, 94% of their mean size (0.17 eV without RPBE)", "signs": "agree"}, "rates": {"about": "By transition-state theory, at kT/h over the highest in free energy of the top and the two sides, with no tunnelling, diffusion or count of equivalent paths. Where two fragments meet, a constant is per site, and is to be multiplied by both coverages. The adsorbate's atoms vibrate harmonically on a rigid slab, with imaginary modes and those under 50 cm⁻¹ raised to that, which understates the entropy of what is loosely bound.", "°C": [200, 300, 400], "forward": {"rev-vdW-DF2_zero_point_change_to_the_top_eV": -0.02, "rev-vdW-DF2_prefactor_over_the_top_at_300_°C_per_s": "6.7e+12", "log10_rate_constant_per_s": {"rev-vdW-DF2": [9.8, 10.3, 10.7], "r²SCAN+rVV10": [9.6, 10.2, 10.6], "optB88-vdW": [9.7, 10.3, 10.7], "RPBE": [10.3, 10.7, 11.1], "range": [0.7, 0.5, 0.5], "range_without_RPBE": [0.2, 0.1, 0.1]}}, "backward": {"rev-vdW-DF2_zero_point_change_to_the_top_eV": 0.0, "rev-vdW-DF2_prefactor_over_the_top_at_300_°C_per_s": "2.0e+12", "log10_rate_constant_per_s": {"rev-vdW-DF2": [11.3, 11.5, 11.6], "r²SCAN+rVV10": [12.9, 12.8, 12.7], "optB88-vdW": [11.6, 11.7, 11.8], "RPBE": [11.1, 11.3, 11.5], "range": [1.8, 1.5, 1.2], "range_without_RPBE": [1.6, 1.3, 1.1]}}}, "in_rev-vdW-DF2": {"apart": {"TiCpCl2*": "Ti to 4 Al and 1 Ti; Cl to 1 Al (×2)", "TiCpCl*": "Ti to 4 Al and 1 Ti; Cl to 1 Al", "Cl*": "Cl to 2 Al"}, "along_the_path": {"before": {"eV_against_the_top_on_the_structures_mesh": -0.3, "parting_Ti1–Cl12_Å": 2.52, "bonded": "Ti to 4 Al and 1 Ti; Cl to 1 Al (×2)"}, "top": {"eV_against_the_top_on_the_structures_mesh": 0.0, "parting_Ti1–Cl12_Å": 3.31, "bonded": "Ti to 4 Al and 1 Ti; Cl to 2 Al; Cl to 1 Al"}, "after": {"eV_against_the_top_on_the_structures_mesh": -0.05, "parting_Ti1–Cl12_Å": 3.9, "bonded": "Ti to 4 Al and 1 Ti; Cl to 2 Al; Cl to 1 Al"}}, "at_the_top": {"bonds_to_the_slab_Å": {"Ti1–Al(s)": [2.86, 3.0, 3.01, 3.1], "Ti1–Ti(s)": [2.88], "Cl12–Al(s)": [2.33, 2.69], "Cl13–Al(s)": [2.34]}, "own_bonds_Å": {"Ti1–C2": 2.37, "Ti1–C4": 2.38, "C2–C4": 1.42, "Ti1–C6": 2.41, "C4–C6": 1.43, "Ti1–C8": 2.41, "C6–C8": 1.42, "Ti1–C10": 2.39, "C2–C10": 1.42, "C8–C10": 1.41, "Ti1–Cl13": 2.46}, "bader_charge_e": -0.9, "bader_charges_e": {"Ti1": 1.21, "C2": -0.16, "C4": -0.16, "C6": -0.2, "C8": -0.13, "C10": -0.12, "Cl12": -0.85, "Cl13": -0.78}, "work_function_eV": {"clean": 4.3, "with_it": 4.11}, "d_band_centre_of_the_bonded_atoms_when_clean_eV": 1.23, "moment_of_the_cell_μB": 0.89, "largest_move_of_a_slab_atom_Å": 0.08, "wavenumbers_cm-1": "88i 42 57 64 75 91 109 130 152 201 217 258 296 310 348 581 588 778 794 806 822 826 875 898 998 1009 1051 1056 1119 1245 1353 1358 1417 1423 3091 3104 3139 3148 3160", "structure_Å": "Ti1 0.00 0.00 1.61; C2 -1.55 0.73 3.23; H3 -1.91 1.76 3.25; C4 -2.16 -0.36 2.55; H5 -3.05 -0.30 1.93; C6 -1.40 -1.53 2.83; H7 -1.66 -2.55 2.54; C8 -0.33 -1.17 3.69; H9 0.44 -1.83 4.07; C10 -0.43 0.22 3.95; H11 0.25 0.80 4.56; Cl12 2.59 -2.01 2.11; Cl13 1.78 1.53 2.33; Ti(s) 0.14 -0.09 -1.27; Al(s) -1.21 -2.23 -0.02; Al(s) 1.54 2.06 0.06; Al(s) 1.50 -2.23 0.06; Al(s) -1.22 2.07 0.06; Al(s) 4.25 -2.24 0.01"}}, "notes": ["In r²SCAN+rVV10 the top lies below the reactants or the products, so the barrier is only the rise to the higher of those."], "doubts": ["Some of these results are doubtful; see the notes after them."], "notes_on_the_results": {"doubts": ["TiCpCl2* has a moment in r²SCAN+rVV10 that differs from rev-vdW-DF2's by over 2 μB, so that energy may include the slab's own magnetism.", "The top has a moment in r²SCAN+rVV10 that differs from rev-vdW-DF2's by over 2 μB, so that energy may include the slab's own magnetism."]}, "run_times": ["a search for a fragment's poses with the learned potential PET-MAD (97 atoms): 370 s on 16 vCPUs (AMD EPYC).", "a search for a step's saddles with the learned potential PET-MAD (97 atoms): 521 s on 16 vCPUs (AMD EPYC).", "rev-vdW-DF2 search for a saddle and its ends in our DFT code, with the learned potential PET-MAD choosing the steps (97 atoms): 775 s on 16 vCPUs (AMD EPYC).", "rev-vdW-DF2 relaxation of a slab in our DFT code (84 atoms): 22 s on 16 vCPUs (AMD EPYC).", "rev-vdW-DF2 single point on a slab in our DFT code, with a search for lower electronic states, 3 runs (84 to 97 atoms): 16 to 228 s each on 16 vCPUs (AMD EPYC).", "r²SCAN+rVV10 single point on a slab in our DFT code, with a search for lower electronic states, 2 runs (84 to 97 atoms): 87 to 1,039 s each on 16 vCPUs (AMD EPYC).", "optB88-vdW single point on a slab in our DFT code, with a search for lower electronic states, 2 runs (84 to 97 atoms): 23 to 143 s each on 16 vCPUs (AMD EPYC).", "RPBE single point on a slab in our DFT code, with a search for lower electronic states, 2 runs (84 to 97 atoms): 21 to 113 s each on 16 vCPUs (AMD EPYC).", "searches for saddles and their ends with a learned potential, and not DFT (97 atoms): 21 s on one shared H100.", "rev-vdW-DF2 force constants of an adsorbate by finite differences in our DFT code, 3 runs (97 atoms): 437 to 472 s each on 16 vCPUs (AMD EPYC)."]}